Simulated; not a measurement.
{"formula": "Ti(SeO3)2", "space_group": "P2_1/c", "property": "point defect", "of": {"defect": "Al on Ti's site"}, "method": {"name": "HSE06 supercell at one k-point, with the atoms held where r²SCAN left them after a search in PBEsol, and corrected for its size", "program": "VASP 6.6.1, with our DFT code for the band gap and the permittivities, and pydefect 0.10.1 for the correction", "known_error": "Only two deep acceptors' levels were checked, which were 0.06 and 0.13 eV deeper than measured; it binds localised holes less deeply than our study in r²SCAN, by up to 2 eV in the widest gaps."}, "notes": ["Charges from +1 to −1 were calculated, in a supercell of 54 atoms whose images lie 9.6 Å apart. There, at one mean-value k-point, away from Γ, VASP relaxed eight defect structures with PBEsol, and then, with r²SCAN, the best at each charge that the defect held. A relaxation stops, often at its first step in the second functional, once it is predicted to gain under 4 meV more in the first or 8 meV in the second, and that gain is counted. One that runs out of steps may have up to 50 meV left. The size correction (after Kumagai and Oba) uses a static permittivity of 20 to 33 by axis.", "This Al has no valence electron left to give once the defect's charge is −1, so at +1 the further holes are on the host's atoms, some of which may have formed a new bond. Only the nearest neighbours are listed, so longer bonds may be left out.", "In such a compound of Ti, HSE06's gap may be too wide as well as too narrow, and the levels' depths err with it.", "The remaining notes are on the crystal's structure and ground state.", "The gap in r²SCAN is typically 20 to 30% too narrow, by our tests."], "caution": "Some of these results are doubtful; see the notes after them.", "values": {"host_band_gap_eV": 4.03, "stable_charges": null, "transition_levels": [{"charges": "+1/-1", "above_valence_band_eV": null, "below_conduction_band_eV": null}]}, "structure": {"cell": {"a": 4.772, "b": 8.333, "c": 6.846, "beta": 110.92}, "sites": [["Ti", "2a", 0, 0, 0], ["Se", "4e", 0.3655, 0.1419, 0.6786], ["O", "4e", 0.1003, 0.053, 0.7526], ["O", "4e", 0.26, 0.1615, 0.1715], ["O", "4e", 0.3342, 0.6538, 0.5931]], "relaxed_in": "r²SCAN", "starting_structure": "a measured one from the Crystallography Open Database"}, "ground_state": {"method": "r²SCAN", "program": "our DFT code", "energy_above_hull_meV_per_atom": 0, "magnetic_order": "none"}, "notes_on_the_results": {"notes": ["VASP then ran HSE06 on three of the defect's structures and on the perfect cell, with the atoms held. Those are the states that were stable in r²SCAN or might become so, and the hybrid hasn't tested any other charge. The valence-band top is the perfect cell's highest level, moved by r²SCAN's step from its k-point to the true top, and the gap of 4.0 eV is HSE06's by our DFT code.", "The study in r²SCAN has these doubts. A hole traps itself beside it by 0.88 eV, and in the perfect crystal by 0.75 eV, so the defect hardly binds it, and the energy and levels at a charge of 0 aren't counted. The hybrid ran only on its structures, so a level beside a charge of 0 isn't settled here either.", "As the Fermi level rises through the gap, the defect's charge seems to go from +1 to −1. (+1/−1) isn't settled: at a charge of 0, the study in r²SCAN, with self-interaction taken out, traps its hole, and the hybrid binds it less than that study does, and by under 0.6 eV if at all, on a structure from that study. Whatever that state's energy, the charges +1 and −1 cross 0.62 eV above the valence-band top and 3.41 eV below the conduction-band bottom, so the acceptor level is at least that deep. The charge of +1 may not be stable at all, since the state at a charge of 0 may lie lower.", "Counting from the valence-band top, the study from r²SCAN's energies, in the same gap, has (+1/0) unsettled at 0.22 eV; (0/−1) at 0.88 eV. That study's energy at a charge of 0 isn't plain r²SCAN's, whose self-interaction tends to spread a carrier. The trapped hole's energy is taken from its orbital, as calculated in the same structure without that carrier. Not all of that study's levels are settled.", "At a charge of −1, it has 6 O at 1.88 to 1.92 Å, where Ti had 6 O at 1.92 to 1.97 Å. At a charge of +1, it has 6 O at 1.80 to 2.01 Å, where Ti had 6 O at 1.92 to 1.97 Å, and lies 0.3 Å off the site, and one O atom has moved 1.1 Å off its site.", "At a charge of +1, HSE06 leaves a force of 0.8 eV/Å, net of any in the perfect cell, on an atom, so that state might gain up to some tenths of an eV by relaxing. With self-interaction taken out, the study in r²SCAN traps a hole 0.88 eV from the valence-band top, at a charge of 0. Methods can differ by half an eV or more on such a carrier, even on one structure.", "These further numbers aren't settled. A state at a charge of 0 isn't counted, since a carrier is bound less than in r²SCAN with its self-interaction taken out. If it is counted, then by HSE06's own states, at +1, 0 and −1, the metastable (0/−1) lies 0.46 eV above the valence-band top."]}, "run_times": {"this_property": ["Our DFT code, r²SCAN single point (18 atoms, 40 k-points): 12 s on 4 vCPUs (AMD EPYC).", "Our DFT code, HSE06 single point with band energies (18 atoms, 40 k-points, bands at 5 k-points): 81 s on 16 vCPUs (AMD EPYC).", "Our DFT code, r²SCAN single point with band energies (18 atoms, 90 k-points, bands at 4 k-points): 23 s on 4 vCPUs (Intel Xeon).", "Our DFT code, r²SCAN DFPT Γ-point phonons, permittivity and Born charges with their ground state (18 atoms, 60 k-points, further k-points of its own for the field's response): 32 s on 16 vCPUs (AMD EPYC).", "pydefect, finite-size charge corrections, 16 runs: 2 to 4 s each on 4 vCPUs, summing to 37 s.", "Its runs, timed or not, include those on the perfect crystal, and the semilocal search for the defect's structures."]}}